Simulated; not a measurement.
{"formula": "La5Ga2Ge5", "space_group": "C2/m", "property": "plasma frequency and Fermi velocity", "method": {"name": "r²SCAN", "program": "The DFT code and BoltzTraP2 26.3.1", "known_error": "In our tests on 28 metals, its plasma frequencies missed the measured ones by 13% in the median and were mostly too high, most of all in the magnets Fe and FeSn, at 1.7 and 2.6 times the measured."}, "notes": ["BoltzTraP2 interpolated the bands from 1440 irreducible k-points. The sums over the Fermi surface are at 300 K, without spin–orbit coupling. The plasma frequency is Drude's, unscreened. All electrons are taken to have one mean free path λ, which isn't calculated. Correlations that make electrons heavier are left out."], "structure": {"cell": {"a": 15.437, "b": 4.252, "c": 11.761, "beta": 127.48}, "sites": [["La", "2a", 0, 0, 0], ["La", "4i", 0.3173, 0, 0.421], ["La", "4i", 0.3708, 0, 0.1779], ["Ga", "4i", 0.3791, 0, 0.7361], ["Ge", "2c", 0, 0, 0.5], ["Ge", "4i", 0.0635, 0, 0.3199], ["Ge", "4i", 0.301, 0, 0.8688]], "relaxed_in": "r²SCAN", "starting_structure": "a calculated one from the Alexandria database"}, "values": {"plasma_frequency_eV": 2.02, "rms_fermi_velocity_1e5_m_per_s": 2.88, "resistivity_times_mean_free_path_1e-16_ohm_m2": 37.6, "lowest_plasma_frequency_eV": 1.84, "highest_plasma_frequency_eV": 2.3, "resistivity_times_mean_free_path_along_best_axis_1e-16_ohm_m2": 29.6, "resistivity_times_mean_free_path_along_worst_axis_1e-16_ohm_m2": 46.6}, "ground_state": {"method": "r²SCAN", "program": "dft", "energy_above_hull_meV_per_atom": 50, "magnetic_order": "none"}, "notes_on_the_results": {"notes": ["The plasma frequency is 2.30 eV at 13° from a, 1.88 along b and 1.84 at 13° from the normal to the ab plane, with a root mean square of 2.02. On their own k-mesh, these sums have 0.48 states per eV and atom at the Fermi level.", "The resistivity times λ is 29.6 × 10⁻¹⁶ Ω m² at 14° from a, 40.9 at 14° from the normal to the ab plane and 46.6 along b, with a harmonic mean of 37.6."]}, "run_times": {"this_property": ["r²SCAN single point with band energies, 7 runs (12 atoms, 180 k-points): from 15 s (bands at 205 k-points) to 2.5 min (bands at 1,440 k-points) on 16 vCPUs, summing to 5.7 min.", "BoltzTraP2, band interpolation and Boltzmann transport, 4 runs (12 atoms): from 3 s (7 bands, 69 irreducible k-points) to 12 s (8 bands, 1,440 irreducible k-points) on 4 vCPUs (Intel Xeon), summing to 21 s.", "Together these used 92 vCPU-minutes."]}}